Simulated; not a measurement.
{"formula": "LiZnAsO4·H2O", "space_group": "Pna2_1", "property": "effective masses", "method": {"name": "r²SCAN without spin–orbit coupling or phonons, as the bare bands' conductivity masses, averaged over each edge's carriers at 300 K", "program": "The DFT code and BoltzTraP2 26.3.1", "known_error": "We have no test on bands as narrow as its holes', whose masses depend strongly on the functional, and whose real carriers often hop as small polarons, while in our tests the electrons' masses of 12 semiconductors were 8% off HSE06's."}, "notes": ["A carrier's mass is the harmonic mean over directions.", "The distance to the next band is the least at one k-point, among the states within 0.1 eV of the edge.", "Coordinates of k are in the reciprocal axes of the conventional cell.", "The remaining notes are on the crystal's structure and ground state.", "The gap in r²SCAN is typically 20 to 30% too narrow, by our tests."], "values": {"electron_mass_mₑ": 0.49, "electron_masses_by_direction_mₑ": {"along a": 0.47, "along c": 0.47, "along b": 0.54}, "electron_density_of_states_mass_mₑ": 0.48, "effective_density_of_conduction_states_at_300_K_per_cm3": 8.4e+18, "conduction_bottom_at": "Γ", "distance_to_the_next_conduction_band_eV": 1.19, "hole_mass_mₑ": 9.1, "hole_masses_by_direction_mₑ": {"along b": 4.9, "along c": 15, "along a": 17}, "hole_density_of_states_mass_mₑ": 10, "effective_density_of_valence_states_at_300_K_per_cm3": 8.2e+20, "valence_top_at": "zone-boundary point k = (0, 0.5, 0)", "distance_to_the_next_valence_band_eV": 0.0}, "structure": {"cell": {"a": 11.032, "b": 8.221, "c": 5.098}, "sites": [["Li", "4a", 0.1827, 0.1737, 0], ["Zn", "4a", 0.1222, 0.3685, 0.499], ["H", "4a", 0.0167, 0.9609, 0.3431], ["H", "4a", 0.035, 0.8312, 0.5677], ["As", "4a", 0.1674, 0.5828, 0.9945], ["O", "4a", 0.0182, 0.0838, 1.0028], ["O", "4a", 0.0418, 0.6842, 0.9034], ["O", "4a", 0.1639, 0.3923, 0.867], ["O", "4a", 0.183, 0.5665, 0.3239], ["O", "4a", 0.2115, 0.1803, 0.3694]], "relaxed_in": "r²SCAN", "starting_structure": "a measured one from the Crystallography Open Database"}, "ground_state": {"method": "r²SCAN", "program": "dft", "energy_above_hull_meV_per_atom": 15, "magnetic_order": "none"}, "notes_on_the_results": {"notes": ["Two bands meet at the valence top."]}, "run_times": {"this_property": ["r²SCAN single point with band energies, 5 runs (40 atoms, 24 k-points): from 28 s (bands at 30 k-points) to 86 s (bands at 320 k-points) on 16 vCPUs (AMD EPYC), summing to 4.9 min.", "r²SCAN single point with band energies, 2 runs (40 atoms, 24 k-points): 27 s (bands at 4 k-points) and 28 s (bands at 1 k-point) on 4 vCPUs (AMD EPYC).", "BoltzTraP2, band interpolation and Boltzmann transport (40 atoms, 11 bands, 284 irreducible k-points): 7 s on 4 vCPUs (AMD EPYC).", "Together these used 83 vCPU-minutes."]}}